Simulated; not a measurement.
{"formula": "Tl3InBr6", "space_group": "P4_2/m", "property": "relaxed structure and formation energy", "method": {"name": "r²SCAN+rVV10", "program": "our DFT code"}, "notes": ["A learned potential took the relaxation's first steps, and DFT finished it. No distortion of lower symmetry was looked for, except any that an order of spins or orbitals brings, so the crystal may be unstable against one.", "The values with spin–orbit coupling rest on a further run, with no atom moved. All the others leave it out. In our tests on six compounds, our DFT code and VASP differed by 0.01 eV per atom on average in the coupling's effect on the formation energy.", "The hull is built from a list of measured and predicted phases of these elements, in the same method. Most of those were relaxed by a learned potential and then loosely by DFT, which in a few left the potential's cell as it was.", "Without spin–orbit coupling, which lowers free atoms of Tl, Pb, Bi and Po, the cohesive energy is too high.", "A label such as Tl1 counts that element's sites, in the structure's order.", "The formation energy is relative to hcp Tl, fcc In and solid Br₂.", "Without spin–orbit coupling, the gap in r²SCAN+rVV10 of a halide of Tl or Pb is typically about 10% too narrow.", "With spin–orbit coupling a gap in r²SCAN+rVV10 is usually too narrow, so it needn't be nearer the real one than the gap without."], "structure": {"cell": {"a": 9.128, "c": 7.502}, "sites": [["Tl", "2a", 0, 0, 0], ["Tl", "4j", 0.4124, 0.2329, 0], ["In", "2c", 0, 0.5, 0], ["Br", "4j", 0.2867, 0.5691, 0], ["Br", "8k", 0.0622, 0.3005, 0.251]], "relaxed_in": "r²SCAN+rVV10", "before_relaxation": {"source": "a guess, made by putting other elements into another crystal's structure, and relaxing or resizing it with learned potentials", "space_group": "P4_2/m", "cell": {"a": 9.241, "c": 7.619}, "sites": [["Tl", "2a", 0, 0, 0], ["Tl", "4j", 0.4171, 0.2313, 0], ["In", "2c", 0, 0.5, 0], ["Br", "4j", 0.284, 0.5653, 0], ["Br", "8k", 0.0585, 0.3018, 0.249]]}}, "values": {"formation_energy_eV_per_atom": -0.996, "energy_above_hull_meV_per_atom": 0, "cohesive_energy_eV_per_atom": 2.86, "band_gap_eV": 2.45, "gap_is_direct": false, "least_direct_gap_eV": 2.57, "density_g_per_cm3": 6.42, "volume_Å3_per_atom": 31.25, "magnetic_order": "none", "formation_energy_with_spin_orbit_eV_per_atom": -0.94, "band_gap_with_spin_orbit_eV": 2.34, "least_direct_gap_with_spin_orbit_eV": 2.44, "dimensions_of_bonding": 3, "is_polar": false, "nearest_neighbours_Å": {"In–Br": 2.68, "Tl–Br": 3.28}, "neighbours": {"Tl1": "8 Br (4 at 3.37 and 4 at 3.38 Å) and 2 Tl at 3.75 Å [TlBr₈ cube]", "Tl2": "10 Br at 3.28 to 3.79 Å", "In": "6 Br (4 at 2.68 and 2 at 2.69 Å) [InBr₆ octahedron]", "Br1": "1 In at 2.69 Å and 4 Tl (1 at 3.28, 1 at 3.29 and 2 at 3.79 Å)", "Br2": "1 In at 2.68 Å and 5 Tl at 3.37 to 3.76 Å"}, "lowest_mixture_of_other_formulas": [{"formula": "TlBr", "space_group": "Pm-3m", "share_of_atoms": 0.6, "formation_energy_eV_per_atom": -0.954, "structure_is_from": "the Materials Project"}, {"formula": "InBr3", "space_group": "C2/m", "share_of_atoms": 0.4, "formation_energy_eV_per_atom": -1.007, "structure_is_from": "the Materials Project"}], "energy_above_that_mixture_meV_per_atom": -21}, "notes_on_the_results": {"notes": ["Through its 8 Br, Tl1 shares faces with 4 Tl, edges with 6 Tl and 2 In, and corners with 4 Tl and 4 In. Through its 10 Br, Tl2 shares faces with 6 Tl and 3 In, edges with 4 Tl, and corners with 8 Tl and 1 In. Through its 6 Br, In shares faces with 6 Tl, edges with 2 Tl, and corners with 6 Tl.", "Another structure of this formula, one from OQMD in space group P2_1/c, lies 22 meV per atom above the crystal.", "The relaxed crystal is itself among the listed phases, one built by analogy with a form of Tl₃BiCl₆.", "No moments survive from a start with parallel spins.", "The band gap is indirect, from R to X. The least direct gap lies at a point near k = (0.06, 0.47, 0). Here k is in the reciprocal axes of the conventional cell."], "on_the_method": {"known_error": "On compounds with a large volume per atom in our tests, it missed measured formation enthalpies by 0.06 eV per atom and volumes by 1.7% on average. Its competing phases and elements may have used any of our builds. Put on one zero, their energies agreed within 0.13 meV per atom in nine of ten, but about one magnetic run in fifty ended in another state."}}, "run_times": {"relaxation_and_ground_state": ["The learned potential PET-MAD, first guess at the structure, which DFT may not use (20 atoms): 15 s on 4 vCPUs (Intel Xeon).", "Our DFT code, r²SCAN+rVV10 single point (20 atoms, 3×3×3 k-mesh, spin-polarised): 8 s on 16 vCPUs (Intel Xeon).", "Our DFT code, r²SCAN+rVV10 single point (20 atoms, 3×3×3 k-mesh): 12 s on 4 vCPUs (Intel Xeon).", "Our DFT code, r²SCAN+rVV10 relaxation, 2 runs (20 atoms): 8 s (3×3×3 k-mesh, 6 steps) and 8 s (72 k-points, 2 steps) on 16 vCPUs (Intel Xeon).", "Our DFT code, r²SCAN+rVV10 single point with band energies, 4 runs (20 atoms, 3×3×3 k-mesh): from 7 s (bands at 13 k-points) to 15 s (bands at 32 k-points) on 16 vCPUs (Intel Xeon), summing to 38 s.", "Our DFT code, r²SCAN+rVV10+SOC single point with band energies, 2 runs (20 atoms, 3×3×3 k-mesh): 13 s (with a search for the band edges over many further k-points) and 14 s (bands at 13 k-points) on 16 vCPUs (Intel Xeon).", "Together these used 26 vCPU-minutes."]}}